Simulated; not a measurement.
{"step": "MoO2(acac)2* → MoO2(acac)* + acac*", "covered_by": "acac*, 2 in the cell, or 1.2 a nm²", "abbreviations": {"acac": "acetylacetonate, C5H7O2"}, "face": "Mo(321)", "about": "Part of a network of reactions for the thermal atomic layer deposition of Mo on itself. The slab was cut from the crystal at rev-vdW-DF2's lattice (a = 3.149 Å), and is 8.2 Å thick, with its lowest 45% of atoms held. It has narrow (110) terraces, between close-packed steps. In rev-vdW-DF2's tests of this slab with Cl, CO and an adatom, a finer k-mesh than the energies' moved an energy of adsorption by up to 0.02 eV (0.9%), a wider cell (where the site was the same) by 0.010 eV (0.5%), and more held layers by 0.007 eV (0.4%), where the percentages are of those energies' mean size.", "method": "Plane-wave PAW DFT in our DFT code. rev-vdW-DF2 made the structures and vibrations, from starts that learned potentials proposed, and r²SCAN+rVV10, optB88-vdW and RPBE are single points on those structures. optB88-vdW is close kin to rev-vdW-DF2, so their agreement shows little. RPBE has no dispersion, so it binds large fragments too weakly, to the slab and to each other. A star marks what is adsorbed. Energies are electronic, with no zero-point energy unless they say so. PET-MAD ran with D3 dispersion. The slab is Mo99, with its lowest 45 atoms held, in a cell of 1.67 nm² by 27.5 Å, with a dipole correction. Its k-mesh is 2×2 shifted for structures and 2×2 shifted for energies, which are extrapolated from a Gaussian smearing of 0.2 eV. Each energy had a search for lower electronic states. rev-vdW-DF2's also tested for a magnet, and the other methods have spin only where it found one. In a bond or a structure the slab's atoms are marked (s) and the layer's (l), and z is from the slab's highest atom under the layer alone. Atoms count as bonded within 1.22 times the sum of their covalent radii plus 0.1 Å, and hollows of different stacking aren't told apart. Wavenumbers are with the slab held still, so by the reduced mass the stretch of a bond to one of its atoms is too low, by up to about half where that atom is much the lighter. The layer is held still too, so the stretch of a heavy atom's bond to one of its light atoms can be several times too low. The layer's copies are spectators, and whatever the equation names is added to them. Every structure has that same count, which stay whole on the slab but are arranged anew, and its energy is taken against the layer alone, as its own search arranged it, which needn't be the lowest way. What is added can squeeze the spectators into the rest of a small cell, which can cost more than on a wide face at this coverage. Only a metal atom that is added, bare or in a complex, may bond to spectators, and not if one of its ligands is their like. Any other bond to one counts as another species, and so as another step. Whether such a layer would form, or last at a process's temperature, isn't tested here. Each reactant and product is at its lowest found, in a cell of its own with the whole layer. But MoO2(acac)2* was sought by landing the free molecule, so a lower form may lie behind a barrier. A path may pass through such a form, and the values still count from the given one.", "the_layer_alone_in_rev-vdW-DF2": {"copies_by_their_bonds": {"C to 1 Mo; C to 2 Mo (×2); O to 2 Mo (×2)": 2}}, "search": "The learned potential PET-MAD began 32 scans, tried tops in 128 further arrangements of the spectators, and refined the lowest. Another search began from a low pose of MoO2(acac)2* that DFT had relaxed, and DFT also tried pulling that apart. DFT tried only the lowest few paths, and a lower one may exist. Moves between sites, of the spectators too, are taken to be faster than the step.", "known_errors": ["Against 15 barriers of small molecules on Ru, Rh, Ir and NiAl, derived from measurements (three are those of functionals that match molecular beams, one of them RPBE), the mean absolute error was 0.41 eV (46% of the mean size) in rev-vdW-DF2, 0.50 (55%) in r²SCAN+rVV10, 0.35 (39%) in optB88-vdW and 0.16 (18%) in RPBE. On average rev-vdW-DF2 put the 7 from the gas 0.56 eV (77%) too low, the 5 splittings on the surface 0.29 eV (31%) too low and the 3 recombinations 0.28 eV (22%) too high. In rev-vdW-DF2, 29 differences between them of over 0.2 eV (0.87 on average) were 58% off, and 86% had the right sign. So rev-vdW-DF2 missed our pass mark (0.2 eV and 25%, with differences under 50% off and 85% right in sign). RPBE met it. Trends between faces are barely tested. No measured case had a halogen, a precursor or a large ligand, or was on Mo or a silicide.", "In all 26 whole reactions that were checked against tabulated enthalpies (of metal halides, carbonyls and RuO₄), all four methods put the way from the gaseous precursor to the film too far uphill, by a mean 1.6 to 1.9 eV a molecule (47% to 57% of the mean size). Their spread doesn't show this error, and how it's shared among the steps is unknown.", "That check is of clean faces. Among spectators only two values were checked, water's binding among O on Ru and CO's barrier to burning among O on Rh (with 0.44 of a layer, against the measured 0.5), and the mean absolute error was 0.18 eV (20% of the mean size) in rev-vdW-DF2, 0.33 (37%) in r²SCAN+rVV10, 0.18 (21%) in optB88-vdW and 0.27 (30%) in RPBE. These are too few for a pass.", "A lower arrangement may exist. A fragment that is no step's reactant has seldom had such a start.", "Of 161 random states and tops on covered faces, a search twice as long from another seed found one lower by over 0.1 eV for 29 (18%), by 1.12 eV at most, and only a higher one for 25. It found one for 1 of the 2 that had none.", "In 14 random cases with no spin in the narrower cells, VASP's r²SCAN+rVV10 gave the saddles' heights over their two ends within 0.008 eV of this program's on average (1.0% of their mean size), and 0.04 eV at worst."], "outcome": "The top is a saddle that was converged on DFT's forces, with a negative curvature along its mode. DFT relaxations from its two sides gave the structures before and after it. Those could stop at 0.05 eV/Å, so either may be a shelf and no true minimum. It's the highest point of a path of several stages, not all of which DFT followed. The reactants are still whole on both sides of this saddle, so it only changes how they're bound. A further search went on from there towards the products, and its top lies 0.07 eV lower in rev-vdW-DF2.", "top_above_the_reactants_eV": {"covered": {"rev-vdW-DF2": 0.89, "r²SCAN+rVV10": 1.02}}, "top_above_the_free_molecule_eV": {"covered": {"rev-vdW-DF2": -5.29, "r²SCAN+rVV10": -5.98, "optB88-vdW": -5.75, "RPBE": -2.46, "range": "3.52 eV, 72% of their mean size (0.69 eV without RPBE)", "signs": "agree"}}, "entrance": "PET-MAD pressed the molecule through the layer onto the slab and lifted it off in several ways, and DFT relaxed only the highest point of the lowest one or two, with the height of its centre held and springs that keep its bonds from stretching far, which can raise it. A point whose layer then moved by over 0.8 Å is passed over, so the easiest way in may be lower. It lay 2.8 Å from the slab, and at -0.64 eV against the free molecule in rev-vdW-DF2. So no clear barrier over the gas was seen, but the potential may hide one further in.", "rates": {"about": "By transition-state theory, at kT/h over the highest in free energy of the top and the two sides, with no tunnelling, diffusion or count of equivalent paths. Where two fragments meet, a constant is per site, and is to be multiplied by both coverages. The adsorbate's atoms vibrate harmonically on a rigid slab, with imaginary modes and those under 50 cm⁻¹ raised to that, which understates the entropy of what is loosely bound. They leave out the layer's own vibrations and the entropy of its arrangements. The products apart have no energy here, so no rise to them is counted.", "°C": [200, 300, 400], "forward": {"rev-vdW-DF2_zero_point_change_to_the_top_eV": 0.03, "rev-vdW-DF2_prefactor_over_the_top_at_300_°C_per_s": "4.4e+12", "log10_rate_constant_per_s": {"rev-vdW-DF2": [2.9, 4.6, 5.8], "r²SCAN+rVV10": [1.5, 3.5, 4.8], "optB88-vdW": [8.5, 9.2, 9.8], "RPBE": [13.0, 13.1, 13.1], "range": [11.5, 9.6, 8.3], "range_without_RPBE": [7.0, 5.7, 5.0]}}, "from_the_gas": {"about": "Of an ideal gas that is trapped at every collision, and then either leaves or takes this step, on 15 sites a nm². It assumes a free way to where the path begins, which may be a ready hole in the layer, so the real chance may be orders of magnitude lower.", "collisions_per_site_and_s_at_10_Pa": [4500.0, 4100.0, 3700.0], "log10_chance_per_collision_if_the_way_in_is_free": {"rev-vdW-DF2": [0.0, 0.0, 0.0], "r²SCAN+rVV10": [0.0, 0.0, 0.0], "optB88-vdW": [0.0, 0.0, 0.0], "RPBE": [0.0, 0.0, 0.0], "range": [0.0, 0.0, 0.0], "range_without_RPBE": [0.0, 0.0, 0.0]}}}, "in_rev-vdW-DF2": {"apart": {"MoO2(acac)2*": "Mo to 6 Mo; O to 2 Mo (×3); C to 1 Mo; C to 3 Mo; H to 1 Mo; C to 2 Mo; O to 3 Mo"}, "along_the_path": {"before": {"eV_against_the_top_on_the_structures_mesh": -0.11, "parting_Mo1–O21_Å": 2.13, "bonded": "Mo to 3 Mo; C to 2 Mo; O to 1 Mo (×2); C to 1 Mo; O to 3 Mo"}, "top": {"eV_against_the_top_on_the_structures_mesh": 0.0, "parting_Mo1–O21_Å": 2.14, "bonded": "Mo to 3 Mo; C to 2 Mo; O to 1 Mo (×3); C to 1 Mo; O to 3 Mo"}, "after": {"parting_Mo1–O21_Å": 2.19, "bonded": "Mo to 5 Mo; C to 2 Mo; O to 1 Mo (×3); C to 1 Mo; O to 3 Mo"}}, "at_the_top": {"bonds_to_the_slab_Å": {"Mo1–Mo(s)": [2.61, 2.8, 2.95], "C6–Mo(s)": [2.41, 2.41], "O7–Mo(s)": [2.06], "C8–Mo(s)": [2.42], "O29–Mo(s)": [2.42], "O30–Mo(s)": [1.91], "O31–Mo(s)": [2.02, 2.07, 2.15]}, "own_bonds_Å": {"C2–C6": 1.51, "Mo1–O7": 2.09, "C6–O7": 1.4, "C6–C8": 1.45, "C8–C10": 1.41, "C10–C11": 1.5, "Mo1–O15": 2.15, "C10–O15": 1.29, "C16–C20": 1.51, "Mo1–O21": 2.14, "C20–O21": 1.28, "C20–C22": 1.4, "C22–C24": 1.41, "C24–C25": 1.49, "C24–O29": 1.28, "Mo1–O30": 1.94, "Mo1–O31": 2.01}, "bader_charge_e": -2.47, "bader_charges_e": {"Mo1": 1.74, "C2": 0.03, "C6": 0.24, "O7": -1.04, "C8": -0.18, "C10": 0.74, "C11": 0.01, "O15": -1.16, "C16": 0.01, "C20": 0.77, "O21": -1.13, "C22": -0.05, "C24": 0.76, "C25": -0.05, "O29": -1.16, "O30": -0.99, "O31": -1.14}, "work_function_eV": {"the_layer_alone": 4.11, "with_it": 3.04}, "wavenumbers_cm-1": "70i 60 69 74 97 105 113 118 124 134 140 146 157 176 200 203 206 221 228 235 242 249 252 261 283 346 366 382 386 402 417 444 474 503 518 532 543 573 597 605 626 637 645 701 761 818 900 914 930 968 975 980 986 995 1005 1006 1008 1087 1177 1190 1222 1238 1299 1336 1339 1340 1359 1365 1379 1384 1405 1411 1416 1418 1419 1429 1450 1499 1504 2766 2780 2839 2886 2943 2946 2960 2999 3005 3006 3026 3037 3080 3089", "to_the_nearest_spectators_Å": ["H28–O(l) 2.44", "O30–H(l) 2.45"], "structure_Å": "Mo1 0.00 0.00 1.39; C2 4.07 -1.21 2.76; H3 5.12 -0.96 2.54; H4 3.90 -2.26 2.47; H5 3.91 -1.11 3.85; C6 3.12 -0.30 2.01; O7 1.81 -0.81 2.06; C8 3.31 1.13 2.17; H9 4.21 1.45 2.70; C10 2.28 2.09 2.08; C11 2.54 3.51 2.46; H12 1.93 3.79 3.33; H13 3.60 3.71 2.66; H14 2.21 4.19 1.63; O15 1.07 1.83 1.69; C16 -1.06 -0.03 5.67; H17 -0.31 -0.83 5.83; H18 -1.94 -0.24 6.28; H19 -0.59 0.91 6.01; C20 -1.37 0.06 4.20; O21 -0.37 0.39 3.47; C22 -2.67 -0.22 3.76; H23 -3.37 -0.60 4.51; C24 -3.19 -0.01 2.47; C25 -4.57 -0.47 2.13; H26 -4.48 -1.28 1.36; H27 -5.14 -0.88 2.98; H28 -5.16 0.34 1.66; O29 -2.51 0.55 1.53; O30 -0.75 -1.73 1.83; O31 -0.82 1.26 0.07; Mo(s) -0.57 -0.19 -1.50; Mo(s) -0.51 -2.41 0.07; Mo(s) 1.98 -0.99 0.01; Mo(s) 4.27 0.49 0.04; Mo(s) -2.74 1.43 -0.70; Mo(s) -0.24 2.97 -0.82; O(l) -5.92 2.66 1.65; H(l) -2.47 -2.81 3.20"}}, "notes": ["On the clean face's lowest proposed path DFT found no saddle, as it only falls towards the products, so there is no top to compare.", "Where a top lies below the reactants or the products, the barrier is only the rise to the higher of those."], "doubts": ["Some of these results are doubtful; see the notes after them."], "notes_on_the_results": {"doubts": ["In rev-vdW-DF2 1 of 5 starts of MoO2(acac)2* on the clean face didn't stay as they were. The lowest of those became MoO(acac)2* + O*, 1.25 eV above the given state, which may be short-lived."]}, "run_times": ["a search for a fragment's layers with the learned potential PET-MAD (225 atoms): 10,186 s on 16 vCPUs (AMD EPYC).", "anneals by molecular dynamics, and relaxations with a learned potential, and not DFT (127 atoms): 119 s on one shared H100.", "relaxations with a learned potential, and not DFT (127 atoms): 2 s on one shared H100.", "rev-vdW-DF2 relaxation of a slab in our DFT code, 4 runs (127 atoms): 215 to 1,168 s each on 16 vCPUs (AMD EPYC).", "rev-vdW-DF2 single point on a slab in our DFT code, with a search for lower electronic states, 4 runs (127 to 158 atoms): 69 to 833 s each on 16 vCPUs (AMD EPYC, Intel Xeon).", "a search for a fragment's poses with the learned potential PET-MAD (130 atoms): 2,681 s on 16 vCPUs (Intel Xeon).", "a search for a step's saddles with the learned potential PET-MAD, 4 runs (130 to 158 atoms): 4,750 to 8,127 s each on 16 vCPUs (AMD EPYC, Intel Xeon).", "a search for a fragment's poses among spectators with the learned potential PET-MAD (158 atoms): 2,617 s on 16 vCPUs (Intel Xeon).", "rev-vdW-DF2 search for a saddle and its ends in our DFT code, with the learned potential PET-MAD choosing the steps, 4 runs (158 atoms): 1,996 to 7,157 s each on 16 vCPUs (AMD EPYC, Intel Xeon).", "r²SCAN+rVV10 single point on a slab in our DFT code, with a search for lower electronic states, 2 runs (127 to 158 atoms): 440 to 586 s each on 16 vCPUs (Intel Xeon).", "optB88-vdW single point on a slab in our DFT code, with a search for lower electronic states, 2 runs (127 to 158 atoms): 113 to 132 s each on 16 vCPUs (Intel Xeon).", "RPBE single point on a slab in our DFT code, with a search for lower electronic states, 2 runs (127 to 158 atoms): 97 to 104 s each on 16 vCPUs (AMD EPYC, Intel Xeon).", "rev-vdW-DF2 force constants of an adsorbate by finite differences in our DFT code, 6 runs (158 atoms): 1,717 to 2,193 s each on 16 vCPUs (Intel Xeon)."]}